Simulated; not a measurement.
{"formula": "C6H8ClNO", "space_group": "P2_1/c", "property": "effective masses", "method": {"name": "r²SCAN+rVV10 without spin–orbit coupling or phonons, as the bare bands' conductivity masses, averaged over each edge's carriers at 300 K", "program": "The DFT code and BoltzTraP2 26.3.1"}, "notes": ["A carrier's mass is the harmonic mean over directions.", "The distance to the next band is the least at one k-point, among the states within 0.1 eV of the edge.", "A density-of-states mass gives the effective density of states at 300 K, and can lie under the conductivity mass where a band isn't parabolic.", "Values are capped at 50 mₑ. A heavier mass is only rough, and the interpolation's noise can make it far too light.", "Coordinates of k are in the reciprocal axes of the conventional cell.", "The remaining notes are on the crystal's structure and ground state.", "In a crystal of molecules, the gap in r²SCAN+rVV10 was typically 35 to 45% narrower than by G₀W₀ in our tests."], "values": {"electron_mass_mₑ": 25, "electron_masses_by_direction_mₑ": {"at 4° from a": 11, "along b": "over 50", "at 4° from the normal to the ab plane": "over 50"}, "electron_density_of_states_mass_mₑ": 18, "effective_density_of_conduction_states_at_300_K_per_cm3": 1.9e+21, "conduction_bottom_at": "Γ", "distance_to_the_next_conduction_band_eV": 0.0, "hole_mass_mₑ": 26, "hole_masses_by_direction_mₑ": {"at 2° from the normal to the ab plane": 19, "along b": 30, "at 2° from a": 31}, "hole_density_of_states_mass_mₑ": 20, "effective_density_of_valence_states_at_300_K_per_cm3": 2.2e+21, "valence_top_at": "near k = (0.08, 0, −0.37)", "distance_to_the_next_valence_band_eV": 0.0}, "structure": {"cell": {"a": 6.8, "b": 8.109, "c": 12.509, "beta": 110.66}, "sites": [["C", "4e", 0.1396, 0.1711, 0.4942], ["C", "4e", 0.1487, 0.4005, 0.3563], ["C", "4e", 0.18, 0.1555, 0.9659], ["C", "4e", 0.197, 0.5626, 0.3407], ["C", "4e", 0.2758, 0.6687, 0.434], ["C", "4e", 0.3052, 0.6078, 0.5412], ["H", "4e", -0.0228, 0.138, 0.4429], ["H", "4e", 0.0931, 0.1833, 0.7845], ["H", "4e", 0.1778, 0.6057, 0.2557], ["H", "4e", 0.2414, 0.0895, 0.4664], ["H", "4e", 0.2846, 0.0913, 0.1363], ["H", "4e", 0.3091, 0.0967, 0.6459], ["H", "4e", 0.3166, 0.7047, 0.9233], ["H", "4e", 0.3704, 0.679, 0.6192], ["O", "4e", 0.172, 0.3473, 0.1107], ["N", "4e", 0.2555, 0.05, 0.0533], ["Cl", "4e", 0.4254, 0.0406, 0.3155]], "relaxed_in": "r²SCAN+rVV10", "starting_structure": "a measured one from the Crystallography Open Database"}, "ground_state": {"method": "r²SCAN+rVV10", "program": "dft", "energy_above_hull_meV_per_atom": 200, "magnetic_order": "none"}, "notes_on_the_results": {"notes": ["The conduction band comes within 0.02 eV of its bottom at a point near k = (0.08, 0, −0.37) too.", "Electrons, whose edge lies at Γ: 10.9 mₑ at 4° from a, 54 along b and 100 at 4° from the normal to the ab plane, with a harmonic mean of 24.9. Their band comes within 0.02 eV of that edge at a point near k = (0.08, 0, −0.37), where the gap counts as direct. Their density-of-states mass, with all bands and valleys, is 17.9 mₑ. At the edge's own wavevector, the next band lies 0.02 eV higher. Among the states within 0.1 eV of the edge, that vertical distance falls to zero.", "The remaining notes are on the crystal's structure and ground state.", "Another structure of this formula, a measured one (COD 7207517) in space group P2_1/c too, made of separate Cl and C₆H₈ON groups whose atoms are bonded differently, lies 37 meV per atom below the crystal."], "on_the_method": {"known_error": "We have no test on crystals of molecules or on bands as narrow as its electrons' and holes', whose masses depend strongly on the functional, and whose real carriers often hop as small polarons."}}, "run_times": {"this_property": ["r²SCAN+rVV10 single point with band energies, 6 runs (68 atoms, 16 k-points): from 11 s (bands at 12 k-points) to 71 s (bands at 320 k-points) on 16 vCPUs (Intel Xeon), summing to 4.0 min.", "BoltzTraP2, band interpolation and Boltzmann transport (68 atoms, 16 bands, 203 irreducible k-points): 4 s on 4 vCPUs (Intel Xeon).", "Together these used 65 vCPU-minutes."]}}